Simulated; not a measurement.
{"formula": "IrAs3", "space_group": "Im-3", "property": "relaxed structure and ground state", "method": {"name": "vdW-DF2", "program": "VASP 6.6.1", "in_general": "The crystal is relaxed with density functional theory in VASP, a plane-wave PAW code, using vdW-DF2, a nonlocal van der Waals functional, with spin. DFT starts from a learned potential's guess (PET-MAD or PET-OMat) where that lies near the starting structure, and from the starting structure too where the guess goes far. A few collinear magnetic orders are tried wherever a moment survives, and the relaxation keeps the starting symmetry unless such an order lowers it. All this is at 0 K, for perfectly ordered crystals, without zero-point energy, spin–orbit coupling or a Hubbard U. VASP gives the energies, forces and stresses, and our own optimiser moves the atoms and the cell, with the stress corrected for the finite cutoff."}, "values": {"volume_Å3_per_atom": 21.85, "density_g_per_cm3": 7.92, "formation_energy_eV_per_atom": -0.274, "band_gap_eV": 0.0, "magnetic_order": "none"}, "structure": {"cell": {"a": 8.876}, "sites": [["Ir", "8c", 0.25, 0.25, 0.25], ["As", "24g", 0, 0.1449, 0.3467]], "relaxed_in": "vdW-DF2", "starting_structure": "a measured one from the Crystallography Open Database", "before_relaxation": {"space_group": "Im-3", "cell": {"a": 8.467}, "sites": [["Ir", "8c", 0.25, 0.25, 0.25], ["As", "24g", 0, 0.1454, 0.3477]]}}, "measured": ["Measured at an unlisted temperature: a = 8.467 Å (Acta Chemica Scandinavica A 28, 99, 1974; COD 9016517). The relaxed volume is 15.2% larger. In the measured cell, the relaxed fractional coordinates put every atom within 0.01 Å of its measured place."], "notes_on_the_results": {"notes": ["Relaxed IrAs₃: space group Im-3, 16 atoms in the primitive cell, 21.85 Å³ per atom, 7.92 g/cm³", "Neighbours: Ir has 6 As at 2.56 Å [IrAs₆ octahedron, angles 84 to 96°]. As has 2 Ir at 2.56 Å and 2 As at 2.57 and 2.72 Å.", "Formation energy: −0.274 eV per atom, from fcc Ir (space group Fm-3m) and grey As (space group R-3m).", "Magnetism: no moments survive from a start with parallel spins.", "Band gap (vdW-DF2): none, or under 0.05 eV, as the valence and conduction bands touch or nearly do. The density of states at the Fermi level, averaged over about 0.1 eV, is under 0.02 per eV per atom."]}, "run_times": {"this_calculation": ["VASP, vdW-DF2 single point, 2 runs (16 atoms): 61 s (3×3×3 k-mesh, spin-polarised, light settings) and 62 s (5×5×5 k-mesh) on 32 vCPUs.", "The learned potential PET-OMat, finite-difference Hessian to precondition DFT's relaxation (16 atoms): 8 s on 4 vCPUs (AMD EPYC).", "VASP, vdW-DF2 relaxation (16 atoms, 4×4×4 k-mesh, 4 steps): 3.4 min on 32 vCPUs (AMD EPYC).", "VASP, vdW-DF2 single point with band energies (16 atoms, 5×5×5 k-mesh, bands at 135 k-points): 7.2 min on 32 vCPUs (AMD EPYC).", "Together these used 6.8 vCPU-hours."]}}